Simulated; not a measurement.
{"formula": "Cs3Ca2H7", "space_group": "I4/mmm", "property": "band gap under pressure", "method": {"name": "r²SCAN, from cells of slightly less and more volume with the shape and atoms relaxed, at 0 K", "program": "dft", "known_error": "In our tests of r²SCAN on nine mostly stiff crystals without moments, the gap's dE/d ln V was on average 1.0 eV from the measured one and its dE/dP 7 meV per GPa, though a soft crystal's error per GPa can be many times that."}, "notes": ["The remaining notes are on the crystal's structure and ground state.", "The gap in r²SCAN is typically 20 to 30% too narrow, by our tests."], "caution": "Some of these results are doubtful; see the notes after them.", "values": {"gap_slope_with_pressure_meV_per_GPa": -35.5, "gap_slope_with_log_volume_eV": 0.67, "least_direct_gap_slope_with_log_volume_eV": 0.67, "hydrostatic_bulk_modulus_GPa": 18.9}, "structure": {"cell": {"a": 4.596, "c": 24.734}, "sites": [["Cs", "2a", 0, 0, 0], ["Cs", "4e", 0, 0, 0.186], ["Ca", "4e", 0, 0, 0.4066], ["H", "2b", 0, 0, 0.5], ["H", "4e", 0, 0, 0.314], ["H", "8g", 0, 0.5, 0.0937]], "relaxed_in": "r²SCAN", "starting_structure": "a calculated one, made by putting other elements into a structure from the Materials Project or the Crystallography Open Database and relaxing it with the learned potential PET-OMat"}, "ground_state": {"method": "r²SCAN", "program": "dft", "energy_above_hull_meV_per_atom": 2, "band_gap_eV": 3.47, "magnetic_order": "none"}, "notes_on_the_results": {"notes": ["With 2% less and more volume (steps of 0.02 in ln V), and the shape and atoms relaxed, the pressure changes by +0.40 and −0.36 GPa, which is a bulk modulus of 18.9 GPa. Each 1% of volume changes a by 0.30% and c by 0.39%.", "The r²SCAN gap changes by −14 meV when squeezed and by +13 meV when stretched, so dE/d ln V is 0.67 eV and dE/dP is −35.5 meV per GPa.", "The gap stays direct, so the least direct gap has nearly the same slope.", "A slope of under 1 eV in the volume is within the method's error, so even its sign is unsure."]}, "run_times": {"this_property": ["r²SCAN relaxation in a fixed cell, 5 runs (12 atoms, 144 k-points): from 5 s (2 steps) to 8 s (3 steps) on 16 vCPUs (Intel Xeon), summing to 31 s.", "r²SCAN single point with band energies, 3 runs (12 atoms, 49 k-points, bands at 27 k-points): 9 s each on 4 vCPUs (Intel Xeon), summing to 27 s.", "Together these used 10 vCPU-minutes."]}}